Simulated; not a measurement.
{"formula": "CuPdSbS3", "space_group": "P2_12_12_1", "property": "point defect", "of": {"defect": "Pd on Sb's site"}, "method": {"name": "DD-RSH-CAM supercell at one k-point, with the atoms held where r²SCAN left them after a search in PBEsol, and corrected for its size", "program": "VASP 6.6.1, with our DFT code for the band gap and the permittivities, and pydefect 0.10.1 for the correction"}, "notes": ["Charges from +1 to −3 were calculated, in a supercell of 96 atoms whose images lie 12.6 Å apart. There, at one mean-value k-point, away from Γ, VASP relaxed 16 defect structures with PBEsol, and then, with r²SCAN, the best at each charge that the defect held. A relaxation stops, often at its first step in the second functional, once it is predicted to gain under 4 meV more in the first or 8 meV in the second, and that gain is counted. One that runs out of steps may have up to 50 meV left. The size correction (after Kumagai and Oba) uses a static permittivity of 20 to 29 by axis.", "Where Pd has a partly filled d or f shell, its levels are less sure, since its structures and spins come from semilocal functionals, and a hybrid too can misplace such a shell. This method has missed carriers that trap themselves on low-spin Co in its oxides, so it may miss one on Pd here, and a level near a band edge may in truth be deeper.", "Each charge's spin was chosen at a k-point that splits degenerate levels, and in PBEsol unless another came close there, so a higher one may be the true one. Only the nearest neighbours are listed, so longer bonds may be left out.", "The remaining notes are on the crystal's structure and ground state.", "r²SCAN puts Cu's and Ag's filled d levels too high, so such a compound's gap is typically 0.6 to 1.1 eV too narrow, and can close."], "caution": "Some of these results are doubtful; see the notes after them.", "values": {"host_band_gap_eV": 1.42, "stable_charges": [0, -1], "transition_levels": [{"charges": "0/-1", "above_valence_band_eV": 0.34, "below_conduction_band_eV": 1.08}]}, "structure": {"cell": {"a": 5.013, "b": 7.557, "c": 12.714}, "sites": [["Cu", "4a", 0.0266, 0.1184, 0.4361], ["Pd", "4a", 0.0059, 0.6303, 0.7508], ["Sb", "4a", 0.0417, 0.1241, 0.1278], ["S", "4a", 0.2203, 0.1284, 0.9134], ["S", "4a", 0.2284, 0.6295, 0.9161], ["S", "4a", 0.2491, 0.379, 0.7054]], "relaxed_in": "r²SCAN", "starting_structure": "a calculated one from the Open Quantum Materials Database"}, "ground_state": {"method": "r²SCAN", "program": "our DFT code", "energy_above_hull_meV_per_atom": 0, "magnetic_order": "none"}, "notes_on_the_results": {"notes": ["VASP then ran DD-RSH-CAM on four of the defect's structures and on the perfect cell, with the atoms held. Those are the states that were stable in r²SCAN or might become so, with any other spin that lay lowest in PBEsol but that neither of the two could hold, and the hybrid hasn't tested any other charge. The valence-band top is the perfect cell's highest level, moved by r²SCAN's step from its k-point to the true top, and the gap of 1.4 eV is DD-RSH-CAM's by our DFT code. These values leave out spin–orbit coupling, which narrows the ground state's gap by 0.03 eV. DD-RSH-CAM's share of exact exchange falls from 100% at short range to 6% at long range, which is the inverse of the crystal's electronic permittivity, and is half way between at 0.4 Å. Where a band edge is made of d levels whose shell isn't full, DD-RSH-CAM's gap can be far too wide: by 1 to 3 eV in the monoxides from MnO to NiO (Liu et al., 2020, J. Phys.: Condens. Matter 32, 015502). In our tests it is 0.7 eV too wide in TiO₂, whose shell is empty, and in LiCoO₂, whose cobalt has no moment, it is 6.5 eV where HSE06 gives 4.2. In our tests DD-RSH-CAM gives Cu₂O its measured gap, but makes those of CuCl, CuBr and CuI 0.5 to 0.8 eV too wide.", "As the Fermi level rises through the gap, the defect's charge goes from 0 to −1. (0/−1) lies 0.34 eV above the valence-band top and 1.08 eV below the conduction-band bottom. No positive state was found to be stable in the gap (though the crossing (+1/0) lies only 0.02 eV inside the valence band).", "Counting from the valence-band top, the study from r²SCAN's energies, in HSE06's gap of 1.3 eV, has (0/−1) at 0.60 eV. That puts (0/−1) 0.74 eV below HSE06's conduction-band bottom. Not all of that study's levels are settled.", "At a charge of −1, it has 4 S at 2.31 to 2.48 Å, where Sb had 4 S at 2.52 to 2.87 Å, and lies 1.0 Å off the site. At a charge of 0, with one unpaired electron and 56% of the atoms' spin on one Pd and two S, it has 4 S at 2.31 to 2.46 Å, where Sb had 4 S at 2.52 to 2.87 Å, and lies 0.8 Å off the site."], "on_the_method": {"known_error": "This sort of defect wasn't checked systematically, but donors' levels deeper than 0.1 eV were 0.4 eV from measured ones on average, and anion vacancies' 0.2 eV."}}, "run_times": {"this_property": ["Our DFT code, r²SCAN DFPT permittivity and Born charges with their ground state (24 atoms, 96 k-points, further k-points of its own for the field's response): 10 s on one H100 GPU.", "Our DFT code, RPA@r²SCAN dielectric matrix at one q-point with its ground state (24 atoms, 2 k-points, 2,009 empty bands, 150 eV screening cutoff): 3.5 min on 16 vCPUs (Intel Xeon).", "Our DFT code, DD-RSH-CAM single point (24 atoms, 54 k-points): 5.0 min on 32 vCPUs (Intel Xeon).", "Our DFT code, DD-RSH-CAM's screened stand-in single point with band energies (24 atoms, 54 k-points, bands at 3 k-points): 5.9 min on 32 vCPUs (Intel Xeon).", "Our DFT code, r²SCAN single point (24 atoms, 24 k-points): 25 s on 4 vCPUs (Intel Xeon 6975P-C).", "Our DFT code, HSE06 single point with band energies (24 atoms, 54 k-points, bands at 3 k-points): 5.2 min on 32 vCPUs (Intel Xeon).", "Our DFT code, r²SCAN single point with band energies (24 atoms, 48 k-points, bands at 4 k-points): 47 s on 4 vCPUs (Intel Xeon).", "Our DFT code, r²SCAN DFPT Γ-point phonons, permittivity and Born charges with their ground state (24 atoms, 96 k-points, further k-points of its own for the field's response): 9.1 min on 16 vCPUs (Intel Xeon).", "pydefect, finite-size charge corrections, 20 runs: 2 to 4 s each on 4 vCPUs, summing to 50 s.", "Its runs, timed or not, include those on the perfect crystal, and the semilocal search for the defect's structures."]}}